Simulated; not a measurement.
{"formula": "La3Sn4", "space_group": "Cmcm", "property": "plasma frequency and Fermi velocity", "method": {"name": "r²SCAN", "program": "The DFT code and BoltzTraP2 26.3.1", "known_error": "In our tests on 28 metals, its plasma frequencies missed the measured ones by 13% in the median and were mostly too high, most of all in the magnets Fe and FeSn, at 1.7 and 2.6 times the measured."}, "notes": ["BoltzTraP2 interpolated the bands from 238 irreducible k-points. The sums over the Fermi surface are at 300 K, without spin–orbit coupling. The plasma frequency is Drude's, unscreened. All electrons are taken to have one mean free path λ, which isn't calculated. Correlations that make electrons heavier are left out."], "structure": {"cell": {"a": 4.578, "b": 11.982, "c": 15.995}, "sites": [["La", "4c", 0, 0.0447, 0.25], ["La", "8f", 0, 0.3288, 0.097], ["Sn", "4a", 0, 0, 0], ["Sn", "4c", 0, 0.7737, 0.25], ["Sn", "8f", 0, 0.3829, 0.6077]], "relaxed_in": "r²SCAN", "starting_structure": "a calculated one from the Materials Project"}, "values": {"plasma_frequency_eV": 2.29, "rms_fermi_velocity_1e5_m_per_s": 3.98, "resistivity_times_mean_free_path_1e-16_ohm_m2": 39.5, "lowest_plasma_frequency_eV": 1.79, "highest_plasma_frequency_eV": 2.56, "resistivity_times_mean_free_path_along_best_axis_1e-16_ohm_m2": 32.3, "resistivity_times_mean_free_path_along_worst_axis_1e-16_ohm_m2": 60.0}, "ground_state": {"method": "r²SCAN", "program": "dft", "energy_above_hull_meV_per_atom": 0, "magnetic_order": "none"}, "notes_on_the_results": {"notes": ["The plasma frequency is 2.56 eV along c, 2.44 along a and 1.79 along b, with a root mean square of 2.29.", "The resistivity times λ is 32.3 × 10⁻¹⁶ Ω m² along c, 35.2 along a and 60.0 along b, with a harmonic mean of 39.5."]}, "run_times": {"this_property": ["r²SCAN single point with band energies, 5 runs (14 atoms, 120 k-points): from 19 s (bands at 42 k-points) to 46 s (bands at 238 k-points) on 16 vCPUs, summing to 2.8 min.", "BoltzTraP2, band interpolation and Boltzmann transport, 3 runs (14 atoms, 7 bands): from 2 s (42 irreducible k-points) to 2 s (238 irreducible k-points) on 4 vCPUs (AMD EPYC), summing to 6 s.", "Together these used 46 vCPU-minutes."]}}